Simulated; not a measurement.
{"formula": "Sc4Ir7Si6", "space_group": "Im-3m", "property": "Raman spectrum", "method": {"name": "harmonic modes at Γ, from force constants by perturbation theory in r²SCAN", "program": "The DFT code, with our own scripts for the modes and their symmetries", "known_error": "In our tests on 8 metals, half of 23 measured Raman lines were met within 2.1%, but three were 13 to 15% off."}, "notes": ["Only a few kinds of bond are examined in naming a mode's motion, so it may also stretch others.", "The lines' areas aren't calculated.", "The k-points can move a metal's low modes far: in our tests a denser mesh raised one by half in one metal, and made a large imaginary one real in another.", "The values leave out spin–orbit coupling."], "caution": "Some of these results are doubtful; see the notes after them.", "values": {"lines_allowed_by_symmetry": 5, "strongest_line_cm-1": null, "strongest_line_percent_of_area": null, "strongest_line_efficiency_1e-9_per_cm_per_sr": null, "total_efficiency_1e-9_per_cm_per_sr": null, "lines": [{"frequency_cm-1": 156, "symmetry": "T2g", "kinetic_energy_and_motion": "Ir 99%"}, {"frequency_cm-1": 177, "symmetry": "Eg", "kinetic_energy_and_motion": "Ir 89%"}, {"frequency_cm-1": 346, "symmetry": "T2g", "kinetic_energy_and_motion": "Si 99%; stretches Ir–Si"}, {"frequency_cm-1": 359, "symmetry": "Eg", "kinetic_energy_and_motion": "Si 89%; stretches Ir–Si"}, {"frequency_cm-1": 399, "symmetry": "A1g", "kinetic_energy_and_motion": "Si 100%; stretches Ir–Si"}], "optical_modes_by_where_symmetry_allows_them": {"Raman": "A1g + 2Eg + 2T2g", "infrared": "6T1u", "neither Raman nor infrared": "A2g + A2u + Eu + 2T1g + 3T2u"}}, "structure": {"cell": {"a": 8.023}, "sites": [["Sc", "8c", 0.25, 0.25, 0.25], ["Ir", "2a", 0, 0, 0], ["Ir", "12d", 0.25, 0, 0.5], ["Si", "12e", 0.3181, 0, 0]], "relaxed_in": "r²SCAN", "starting_structure": "a calculated one from the Materials Project"}, "ground_state": {"method": "r²SCAN", "program": "dft", "energy_above_hull_meV_per_atom": 0, "magnetic_order": "none"}, "notes_on_the_results": {"notes": ["In r²SCAN the crystal has no gap, so any laser would be in resonance.", "A separate calculation of its harmonic spectrum, by frozen waves, found no imaginary mode at its own wavevectors."]}, "run_times": {"this_property": ["r²SCAN DFPT Γ-point phonons with their ground state (17 atoms, 7×7×7 k-mesh): 14 min on 16 vCPUs (AMD EPYC)."]}}